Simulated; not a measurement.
{"formula": "Sr2ZrO4", "space_group": "Pbam", "property": "Seebeck coefficient against doping and temperature", "of": {"carriers": "electrons"}, "method": {"name": "Boltzmann equation at a constant relaxation time, on HSE06's bands with spin–orbit coupling, as our own script fitted them to its levels and r²SCAN's", "program": "The DFT code and BoltzTraP2 26.3.1", "known_error": "In our only tests with gaps over 1 eV in r²SCAN, on three oxides and TiCoSb, whose gaps reach 2.2 eV, it fell short of all 14 measured coefficients, typically by a third. Our checks add no k-points between the lines that a note describes, so a value can occasionally be off by several times what they show, above all where many bands cross near an edge, as in a supercell."}, "notes": ["Each mass is that of one parabolic band with as many electrons and the same conductivity or Seebeck coefficient.", "The values without an axis are for grains of all orientations side by side.", "While one sign of carrier conducts, the coefficient depends on how the relaxation time changes with energy, and not on its length. The second set of values has scattering in proportion to the density of states, which in doped crystals missed measurements by more, nearly always falling short, and sometimes had the wrong sign.", "The highest power factor is sought among the dopings of 10¹⁷ to 10²¹ per cm³ that give the coefficient the carriers' own sign, and leave the Fermi level within 0.5 eV of the gap.", "Doping only moves the Fermi level in the static crystal's bands, which is crude at 10²¹ per cm³. Phonon drag and polarons are left out, and whether the crystal can be so doped or so heated isn't calculated.", "The remaining notes are on the crystal's structure and ground state.", "The gap in r²SCAN is typically 20 to 30% too narrow, by our tests."], "caution": "The crystal's structure or ground state is in some doubt; see the notes after the results.", "structure": {"cell": {"a": 6.052, "b": 10.252, "c": 3.381}, "sites": [["Sr", "4g", 0.0669, 0.3204, 0], ["Zr", "2b", 0, 0, 0.5], ["O", "4g", 0.2146, 0.0458, 0], ["O", "4h", 0.1322, 0.8139, 0.5]], "relaxed_in": "r²SCAN", "starting_structure": "a calculated one from the Open Quantum Materials Database"}, "values": {"net_doping_per_cm3": [1e+18, 1e+19, 1e+20, 1e+21], "seebeck_coefficient_microvolt_per_K": {"300 K": [-459, -265, -101, -30], "600 K": [-553, -356, -173, -58], "900 K": [-612, -414, -225, -84]}, "seebeck_coefficient_with_scattering_by_density_of_states_microvolt_per_K": {"300 K": [-410, -218, -65, 0], "600 K": [-498, -301, -122, -12], "900 K": [-549, -352, -163, -27]}, "seebeck_coefficient_by_axis_microvolt_per_K": {"a": {"300 K": [-459, -265, -102, -31], "600 K": [-554, -357, -174, -60], "900 K": [-613, -416, -226, -83]}, "b": {"300 K": [-454, -260, -95, null], "600 K": [-541, -344, -159, null], "900 K": [-589, -391, -199, null]}, "c": {"300 K": [-461, -267, -103, -34], "600 K": [-557, -360, -178, -65], "900 K": [-618, -421, -232, -93]}}, "conductivity_over_relaxation_time_1e18_per_ohm_m_s": {"300 K": [0.038, 0.38, 3.6, 27], "600 K": [0.036, 0.36, 3.4, 27], "900 K": [0.033, 0.33, 3.2, 26]}, "conductivity_over_relaxation_time_by_axis_1e18_per_ohm_m_s": {"a": {"300 K": [0.032, 0.31, 3.0, 23], "600 K": [0.03, 0.3, 2.9, 23], "900 K": [0.028, 0.28, 2.7, 22]}, "b": {"300 K": [0.023, 0.23, 2.1, null], "600 K": [0.021, 0.21, 1.9, null], "900 K": [0.018, 0.18, 1.6, null]}, "c": {"300 K": [0.06, 0.6, 5.8, 48], "600 K": [0.057, 0.57, 5.6, 47], "900 K": [0.055, 0.54, 5.3, 46]}}, "fermi_level_above_the_conduction_band_bottom_eV": {"300 K": [-0.07, -0.01, 0.09, 0.38], "600 K": [-0.2, -0.08, 0.07, 0.37], "900 K": [-0.36, -0.18, 0.02, 0.35]}, "conductivity_mass_in_electron_masses": {"300 K": [0.74, 0.74, 0.78, 1.0], "600 K": [0.78, 0.79, 0.82, 1.1], "900 K": [0.84, 0.85, 0.87, 1.1]}, "seebeck_mass_in_electron_masses": {"300 K": [0.76, 0.77, 0.79, 1.0], "600 K": [0.79, 0.8, 0.82, 0.99], "900 K": [0.83, 0.83, 0.85, 0.97]}, "highest_power_factor_over_relaxation_time_1e10_W_per_m_K2_s": {"300 K": 3.8, "600 K": 11, "900 K": 20}, "doping_at_that_power_factor_per_cm3": {"300 K": 6e+19, "600 K": 2e+20, "900 K": 4e+20}, "seebeck_coefficient_at_that_power_factor_microvolt_per_K": {"300 K": -131, "600 K": -130, "900 K": -132}, "gap_of_these_bands_eV": 5.11}, "ground_state": {"method": "r²SCAN", "program": "dft", "energy_above_hull_meV_per_atom": 30, "magnetic_order": "none"}, "notes_on_the_results": {"notes": ["The bands are r²SCAN's, corrected by a fit to HSE06's own levels at 42 k-points. Near the edges the fit misses a point that is left out of it by about 3 meV, on average.", "The bands have a gap of 5.11 eV, against a gap of 4.07 eV in r²SCAN with spin–orbit coupling.", "Within 0.3 eV of their bottom, the conduction bands have minima at Γ (one valley).", "The sums count the calculated bands' states within 1.2 eV of the band edges, with BoltzTraP2's limit on the Fermi function's argument (fd._FD_XMAX) set to 60. For the second set, our script finds the mean squared velocity at each energy in bins of 0.005 meV, on up to eight randomly shifted k-meshes.", "BoltzTraP2 interpolated the bands from 317 k-points that symmetry leaves distinct, and misses further points near the edges by about 1 meV. The crystal's lattice planes lie up to 10.3 Å apart, so each k-point near a band edge was put on a line of 12 across the zone, at right angles to those planes. As a check, the sums were repeated with lines of half as many, and with a Fourier series that is smoother from one line to the next, each time with other random shifts. That changes the given tables of Seebeck coefficients and conductivities by 4% or less, with a coefficient's size taken as at least 86 μV/K and at most 500. Any that it changes by over 5%, or doesn't give, is null, as is an axis's coefficient wherever its conductivity is. So is any mass or power factor that rests on one, or itself changes by over 10%, or whose best doping isn't settled.", "The remaining notes are on the crystal's structure and ground state.", "Another structure of this formula, one built by analogy in space group P4_2/ncm, lies 15 meV per atom below the crystal."]}, "run_times": {"this_property": ["r²SCAN+SOC single point with band energies, 4 runs (14 atoms, 48 k-points): from 11 s (bands at 12 k-points) to 31 s (bands at 83 k-points) on 16 vCPUs (AMD EPYC), summing to 75 s.", "Gaussian-process model of a hybrid's correction to the bands, 3 runs: 1 to 3 s each on 4 vCPUs (Intel Xeon), summing to 6 s.", "HSE06+SOC single point with band energies, 2 runs (14 atoms, 30 k-points, light settings): 87 s (bands at 12 k-points) and 91 s (bands at 18 k-points) on 16 vCPUs (AMD EPYC).", "r²SCAN+SOC single point with band energies, 2 runs (14 atoms, 48 k-points): 29 s (bands at 100 k-points) and 31 s (bands at 101 k-points) on 16 vCPUs (Intel Xeon).", "BoltzTraP2, band interpolation and Boltzmann transport, 3 runs (14 atoms, 14 bands): from 23 s (205 irreducible k-points) to 29 s (317 irreducible k-points) on 4 vCPUs (AMD EPYC), summing to 75 s.", "BoltzTraP2, band interpolation and search for valleys (14 atoms, 14 bands, 122 irreducible k-points): 3 s on 4 vCPUs (AMD EPYC).", "Together these used 89 vCPU-minutes."]}}